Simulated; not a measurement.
{"formula": "InTaO4", "space_group": "P2/c", "property": "point defect", "of": {"defect": "O vacancy", "site": ["O", "4g", 0.2404, 0.1202, 0.5993]}, "method": {"name": "r²SCAN supercell at one k-point, searched from several starting structures in PBEsol, corrected for its size, and set against HSE06's band edges", "program": "VASP 6.6.1, with our DFT code for the band edges and the permittivity, and pydefect 0.10.1 for the correction", "known_error": "Seven anion vacancies' levels were 0.6 eV from measured ones on average; formation energies were 0.5 eV off for Schottky and Frenkel pairs, nearly all in halides, and a like calculation of neutral oxygen vacancies was 0.8 eV off."}, "notes": ["The remaining notes are on the crystal's structure and ground state.", "In a wide-gap oxide of Ti, V, Nb, Ta, Mo or W, the gap in r²SCAN is typically 0 to 15% below the measured edge of absorption, by our tests."], "caution": "Some of these results are doubtful; see the notes after them.", "values": {"host_band_gap_eV": 5.3, "stable_charges": [2, 0, -1, -2], "further_charges_may_be_stable": true, "transition_levels": [{"charges": "+2/0", "above_valence_band_eV": 3.26, "below_conduction_band_eV": 2.04}, {"charges": "0/-1", "above_valence_band_eV": 4.75, "below_conduction_band_eV": 0.55}, {"charges": "-1/-2", "above_valence_band_eV": 4.92, "below_conduction_band_eV": 0.38}], "formation_energy_with_fermi_level_at_valence_band_top_eV": {"+2": -4.38, "+1": -1.08, "0": 2.14, "-1": 6.9, "-2": 11.81}, "formation_energy_with_fermi_level_in_mid_gap_eV": 0.92, "growth_for_these_energies": {"favours_the_defect": "most", "chemical_potentials_from_elements_at_0_K_eV": {"O": -3.32}, "in_equilibrium_with": ["elemental In", "solid Ta₂O₅ (structure by analogy)"]}, "opposite_growth": {"chemical_potentials_from_elements_at_0_K_eV": {"O": -1.1}, "in_equilibrium_with": ["O₂ gas at 1000 K and 1 bar"], "adds_to_formation_energy_eV": 2.22}, "unpaired_electrons": {"+2": 0, "0": 0, "-1": 1, "-2": 0}, "capture_of_a_carrier": {"charge_before": 0, "captures": "hole", "zero_phonon_line_eV": 3.22, "relaxation_energy_eV": 1.17, "mean_phonon_energy_meV": 48, "huang_rhys_factor": 24.5, "classical_barrier_to_nonradiative_capture_eV": 0.9, "emission_peak_if_radiative_eV": 2.05, "emission_width_at_300_K_eV": 0.65}}, "structure": {"cell": {"a": 4.842, "b": 5.799, "c": 5.168, "beta": 91.31}, "sites": [["In", "2e", 0, 0.1771, 0.25], ["Ta", "2f", 0.5, 0.6732, 0.25], ["O", "4g", 0.2404, 0.1202, 0.5993], ["O", "4g", 0.2856, 0.397, 0.0633]], "relaxed_in": "r²SCAN", "starting_structure": "a measured one from the Crystallography Open Database"}, "ground_state": {"method": "r²SCAN", "program": "our DFT code", "energy_above_hull_meV_per_atom": 0, "magnetic_order": "none"}, "notes_on_the_results": {"notes": ["Charges from +2 to −2 were calculated, in a supercell of 96 atoms whose images lie 11.3 Å apart. There, at one mean-value k-point, away from Γ, VASP relaxed 14 defect structures with PBEsol, and then, with r²SCAN, the best at each charge that the defect held. A relaxation stops, often at its first step in the second functional, once it is predicted to gain under 4 meV more in the first or 8 meV in the second, and that gain is counted. One that runs out of steps may have up to 50 meV left. The size correction (after Kumagai and Oba) uses a static permittivity of 15 to 21 by axis. Of two sites it is on the one that is lowest at a charge of +2, by 0.12 eV in PBEsol. Its other charges were started only there, and on another site its levels may differ.", "Aligned by the mean electrostatic potential, HSE06's valence-band top lies 0.74 eV below r²SCAN's, and its conduction-band bottom 0.31 eV above r²SCAN's, whose gap is 4.25 eV with the supercell's settings. These values leave out spin–orbit coupling, which hardly changes the ground state's gap. Unless it is said below, a deep level stays put while those edges move, so its depth changes by that edge's shift.", "The level (+2/0) takes more than one electron at once, but there the charge +1 lies 0.04 eV higher, so near that a negative U isn't shown.", "At a charge of +2, its nearest Ta (at first 1.89 Å away) moves about 0.45 Å outwards, and its 2 nearest In (at first 2.15 to 2.23 Å away) move about 0.2 Å outwards. At a charge of 0, its nearest Ta (at first 1.89 Å away) moves about 0.15 Å outwards, and its 2 nearest In (at first 2.15 to 2.23 Å away) move by up to 0.5 Å inwards. At a charge of −1, with one unpaired electron and 60% of the atoms' spin on one Ta, its nearest Ta (at first 1.89 Å away) moves about 0.05 Å inwards, and its 2 nearest In (at first 2.15 to 2.23 Å away) move by 0.1 to 0.4 Å inwards. At a charge of −2, its nearest Ta (at first 1.89 Å away) moves about 0.25 Å inwards, and its 2 nearest In (at first 2.15 to 2.23 Å away) move about 0.35 Å inwards.", "At a charge of 0 the defect can capture a hole from the valence-band top, which frees 3.22 eV. The atoms then move, by 4.5 amu^½ Å in mass-weighted distance, and give 1.17 eV to phonons, so the emission peaks at 2.05 eV. Of that relaxation, 0.31 eV is the correction for the cell's size, mostly for the ions' polarisation beyond it. The motion and its forces are only those within the cell. By the forces that set off that motion, the phonons' mean energy is 48 meV, and so the Huang–Rhys factor is 24. That makes the band 0.56 eV wide at half its height in the cold, and 0.65 eV at 300 K. The two states' parabolas cross 0.90 eV up, which is the classical barrier to capture without light. Any error in HSE06's gap passes into these energies. This capture is at the level (+1/0), 3.22 eV above the valence-band top and 2.08 eV below the conduction-band bottom. That isn't among the levels above, since the state at a charge of +1 misses being stable by 0.04 eV where it comes nearest. In that state, with one unpaired electron and 43% of the atoms' spin on one In and one Ta, its nearest Ta (at first 1.89 Å away) moves about 0.25 Å outwards, and its 2 nearest In (at first 2.15 to 2.23 Å away) move by up to 0.1 Å outwards and 0.1 Å inwards. Stiff modes rule the phonons' mean energy, so the Huang–Rhys factor is a lower bound. The hole is taken from its band's edge, though by this method it first traps itself in this crystal, by 0.60 eV, which would lower the zero-phonon line by as much. In our tests in GaN, this method's emission peaks were 0.15 to 0.9 eV too low.", "O₂ is taken as no richer than at 1000 K and 1 bar, and all else is at 0 K. With the Fermi level less than 2.19 eV above the valence-band top its energy is below zero, so it would form until it had pushed the Fermi level back.", "The charge −1 is stable by only 0.08 eV, which is within this method's error, so it may not be stable at all. In such a compound of Ta, HSE06's gap may be too wide as well as too narrow, and the levels' depths err with it. The edges' error also passes into the formation energies of charged states, and of those with a shallow or localised carrier."]}, "run_times": {"this_property": ["Our DFT code, r²SCAN single point (12 atoms, 72 k-points): 6 s on 4 vCPUs (AMD EPYC 9R45).", "Our DFT code, HSE06 single point with band energies (12 atoms, 36 k-points, bands at 8 k-points): 49 s on 16 vCPUs (AMD EPYC).", "Our DFT code, r²SCAN single point with band energies (12 atoms, 128 k-points, bands at 4 k-points): 11 s on 4 vCPUs (AMD EPYC).", "Our DFT code, r²SCAN DFPT Γ-point phonons, permittivity and Born charges with their ground state (12 atoms, 72 k-points, further k-points of its own for the field's response): 18 s on 16 vCPUs (AMD EPYC).", "pydefect, finite-size charge corrections, 17 runs: 2 to 3 s each on 4 vCPUs (AMD EPYC), summing to 36 s.", "Its runs, timed or not, include those on the perfect crystal, and any on an element, but not those behind its hull of competing phases."]}}